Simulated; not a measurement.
{"formula": "Li2CaSiSe4", "space_group": "I-42m", "property": "Bader charges", "method": {"name": "r²SCAN, with Bader's analysis of the density", "program": "our DFT code", "known_error": "In our tests on over 100 crystals, our DFT code's and VASP's mean charges of an element differed by 0.01 e in the median, and by about 0.3 e at most, in perchlorates, where our DFT code's match a calculation with all the electrons."}, "notes": ["A Bader charge is not an oxidation state: in a salt it's usually smaller, and in an alloy it also counts how the atoms share the space.", "Our own script averages the atoms' charges, and gives any maximum of the density on a bond between two like atoms of a non-metal or metalloid to those atoms.", "The remaining notes are on the crystal's structure and ground state.", "The gap in r²SCAN is typically 20 to 30% too narrow, by our tests."], "structure": {"cell": {"a": 6.824, "c": 7.75}, "sites": [["Li", "4d", 0, 0.5, 0.25], ["Ca", "2a", 0, 0, 0], ["Si", "2b", 0, 0, 0.5], ["Se", "8i", 0.1938, 0.1938, 0.3333]], "relaxed_in": "r²SCAN", "starting_structure": "a calculated one, made by putting other elements into a structure from the Materials Project or the Crystallography Open Database and relaxing it with the learned potential PET-OMat"}, "values": {"mean_charges_e": {"Li": 0.89, "Ca": 1.56, "Si": 2.28, "Se": -1.4}, "mean_basin_volumes_Å3": {"Li": 3.9, "Ca": 15.3, "Si": 7.7, "Se": 37.4}}, "ground_state": {"method": "r²SCAN", "program": "our DFT code", "energy_above_hull_meV_per_atom": 17, "magnetic_order": "none"}, "run_times": {"this_property": ["Our DFT code, r²SCAN single point with Bader charges (8 atoms, 6×6×6 k-mesh): 17 s on 4 vCPUs (AMD EPYC)."]}}